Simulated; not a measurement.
{"title": "On amorphous Al₂O₃ with 7.2 F per nm², one Al atom takes 3 I in exchange for the surface's halide", "sort": "ligand exchange", "process": "A model of a step in thermal atomic layer etching. Materials and reagents are varied systematically, so this pair needn't be a known or workable etch.", "surface": "amorphous Al₂O₃ with 7.2 F per nm². The reacting atom is one of the top Al atoms, chosen for its bonds to F. It starts with 2 O and 2 F as neighbours, of which 1 F is terminal.", "notation": "Each energy is that of its equation's right side less the left, so it's negative where energy is released. What isn't in square brackets is a gas.", "series": [{"series": "On fluorides and fluorinated surfaces, a metal atom takes 3 I in exchange for the surface's halide", "what_changes": "the surface", "here": "amorphous Al₂O₃ with 7.2 F per nm²"}, {"series": "On surfaces of Al₂O₃ that end in a halide, a metal atom takes 3 I in exchange for the surface's halide", "what_changes": "the face or the site", "here": "amorphous Al₂O₃ with 7.2 F per nm²"}, {"series": "On amorphous Al₂O₃ with 7.2 F per nm², one Al atom takes 3 of an anionic ligand in exchange for the surface's halide", "what_changes": "the ligand", "here": "I"}, {"series": "On amorphous Al₂O₃ with 7.2 F per nm², one Al atom takes one I after another", "what_changes": "their number", "here": 3}, {"series": "On fluorides and fluorinated surfaces, a metal atom takes as many I as its valence", "what_changes": "the surface", "here": "amorphous Al₂O₃ with 7.2 F per nm²"}], "method": {"slab": "The slab was cut from a glass that the learned potential PET-MAD-S 1.6 quenched from the melt, and that r²SCAN+rVV10 relaxed to zero stress. Its lower part is held, and carries three split water molecules. That potential placed the water, and annealed the slab, and r²SCAN+rVV10 then chose among several forms. The top's F atoms took the places of the hydroxyls from four split water molecules. A search with that potential then led to a lower form of its top, which DFT confirmed and relaxed. For this record DFT relaxed all but the 52 held atoms of the slab's 103 (Al₃₆H₆O₅₃F₈), in a periodic cell of 10.36 by 10.70 Å at 90° (1.11 nm²) that is 30 Å high.", "dft": "Plane-wave PAW DFT in our DFT code, with a cutoff of 570 eV (around which the plane waves fade out), the Γ point alone, Gaussian smearing of 0.02 eV and a dipole correction. Each gas is one molecule in a box, at the same cutoff. Structures were converged on r²SCAN+rVV10's own forces, to 0.03 eV/Å unless a doubt says otherwise, by our optimiser, in which a learned potential only chooses the next point. Each energy is then a single point with a search for lower electronic states, magnetic ones included. The values in HSE06-D3(BJ), rev-vdW-DF2, RPBE and ωB97M-V are such single points on r²SCAN+rVV10's structures, and not those methods' own minima or saddles. RPBE has no dispersion term, so can put a state that dispersion binds, as it does a large adsorbed molecule, far too high.", "search": "Each changed surface was searched with the potential PET-MAD-S 1.6, learned from r²SCAN without spin, with D3(BJ) added, in 432 to 576 relaxations from random starts, short hot dynamics, ligands placed anew and hops of anions. Only forms in which every ligand is whole and bonded to the reacting atom, and no other metal atom has moved by over 1.6 Å, were counted. Those counts include a deeper search, from new starts and with more moves of anions, for the surface with 2 I on its Al atom and 2 F fewer, the surface with 3 I on its Al atom and 3 F fewer and the surface without its Al atom and 3 F. More starts were then made from these states' forms and their relatives' (with other ligands, or more or fewer, on this slab or a like one), and most were first relaxed and ranked with a second learned potential. Such a start led DFT to the given form of [the surface with 3 I on its Al atom and 3 F fewer]. This record's counts and times leave out that ranking, and the starts that weren't kept. Molecules' shapes and spins were searched with the learned potential OrbMol-v2. DFT relaxed the lowest one or few of each, and its own lowest is given. A lower form may exist."}, "known_errors": ["This sort missed our check against the temperatures at which chlorosilanes and TiCl₄ begin to etch fluoride powders, which tests only an order. Over 17 cases, the energy of an atom's whole removal from one flat face in r²SCAN+rVV10 put 28 of 38 like pairs (74%) in the measured order, where the mark was 75% and chance gives 50%. Those cases rest on seven slabs, and no other ligand or sort of surface was tested.", "A search with twice the effort and another seed led DFT to a form of one of the changed surfaces over 0.1 eV lower in 11 of 46 repeated cases (by up to 1.33 eV). Those repeats were made without any deeper search. On halides, slabs with 1.5 to 2.1 times the atoms changed 12 cases' energies by 0.076 eV on average (2.1% of their mean size), and by at most 0.22. VASP, on the same structures and where it found the same total moments, changed 26 cases' energies by 0.035 eV on average (1.3% of their mean size), and by at most 0.18. A finer k-mesh changed 24 cases' energies by 0.007 eV on average (0.2% of their mean size), and by at most 0.08.", "With two or more ligands on the atom, one search alone can miss a far lower form. ", "Molecules and crystals passed our check of the changes between like cases, against measured or tabulated enthalpies, which include the vibrations that these energies lack. r²SCAN+rVV10's mean errors, with their shares of the enthalpies' mean size, were 0.17 eV (5%) for 19 sublimations of halides, 0.10 eV (9%) for 13 gaseous dimers and adducts, 0.31 eV (33%) for 9 gas reactions that each exchange two to four F for Cl (half of it from InF₃ alone) and 0.33 eV (35%) for 4 reactions that form gaseous acetylacetonates. In the first two groups its values mostly lie above the enthalpies. On r²SCAN+rVV10's structures the four shares were 4, 8, 50 and 52% in HSE06-D3(BJ); 11, 10, 39 and 46% in rev-vdW-DF2; 43, 42, 41 and 53% in RPBE; 4, 5, 35 and 24% in ωB97M-V.", "Energies are electronic ones, extrapolated to no smearing, with no zero-point, thermal or entropy terms and no spin–orbit coupling. They hold for this slab and coverage, and the slab's size wasn't varied for this case.", "These are differences between minima. No barrier was calculated, nor any decomposition of the ligands, and each gas is the one written molecule, though some would condense or form larger ones."], "doubts": ["This is one patch of 1.1 nm² of one glass, whose sites differ from each other and from other patches'."], "values": [{"quantity": "energy to take up the last ligand from its acid", "definition": "[the surface with 2 I on its Al atom and 2 F fewer] + HI → [the surface with 3 I on its Al atom and 3 F fewer] + HF", "eV": {"r²SCAN+rVV10": 1.12, "HSE06-D3(BJ)": 0.85, "rev-vdW-DF2": 1.02, "RPBE": 1.11, "ωB97M-V": 0.97}, "agreement": "The 4 methods with dispersion agree on the sign, and span 0.27 eV, or 24% of r²SCAN+rVV10's value. RPBE, without dispersion, has the same sign as r²SCAN+rVV10."}, {"quantity": "energy for the atom to leave with its ligands", "definition": "[the surface with 3 I on its Al atom and 3 F fewer] → [the surface without its Al atom and 3 F] + AlI₃", "eV": {"r²SCAN+rVV10": 2.25, "HSE06-D3(BJ)": 2.57, "rev-vdW-DF2": 1.9, "RPBE": 0.54, "ωB97M-V": 2.37}, "agreement": "The 4 methods with dispersion agree on the sign, and span 0.67 eV, or 30% of r²SCAN+rVV10's value. RPBE, without dispersion, has the same sign as r²SCAN+rVV10."}, {"quantity": "energy for the atom to leave as its plain halide", "definition": "[the starting surface] → [the surface without its Al atom and 3 F] + AlF₃", "eV": {"r²SCAN+rVV10": 3.32, "HSE06-D3(BJ)": 3.21, "rev-vdW-DF2": 2.76, "RPBE": 1.75, "ωB97M-V": 3.16}, "agreement": "The 4 methods with dispersion agree on the sign, and span 0.56 eV, or 17% of r²SCAN+rVV10's value. RPBE, without dispersion, has the same sign as r²SCAN+rVV10."}, {"quantity": "energy of the whole removal from this site", "definition": "[the starting surface] + 3 HI → [the surface without its Al atom and 3 F] + AlI₃ + 3 HF", "eV": {"r²SCAN+rVV10": 4.28, "HSE06-D3(BJ)": 3.77, "rev-vdW-DF2": 3.77, "RPBE": 2.58, "ωB97M-V": 4.12}, "agreement": "The 4 methods with dispersion agree on the sign, and span 0.51 eV, or 12% of r²SCAN+rVV10's value. RPBE, without dispersion, has the same sign as r²SCAN+rVV10."}, {"quantity": "dimerisation energy of the product", "definition": "2 AlI₃ → (AlI₃)₂", "eV": {"r²SCAN+rVV10": -1.13, "HSE06-D3(BJ)": -1.3, "rev-vdW-DF2": -1.01, "RPBE": -0.63, "ωB97M-V": -1.14}, "agreement": "The 4 methods with dispersion agree on the sign, and span 0.29 eV, or 26% of r²SCAN+rVV10's value. RPBE, without dispersion, has the same sign as r²SCAN+rVV10."}, {"quantity": "energy to take up the last ligand from another reagent", "definition": "[the surface with 2 I on its Al atom and 2 F fewer] + SiI₄ → [the surface with 3 I on its Al atom and 3 F fewer] + SiFI₃", "eV": {"r²SCAN+rVV10": 0.55, "HSE06-D3(BJ)": 0.47, "rev-vdW-DF2": 0.52, "RPBE": 0.63, "ωB97M-V": 0.4}, "agreement": "The 4 methods with dispersion agree on the sign, and span 0.15 eV, or 27% of r²SCAN+rVV10's value. RPBE, without dispersion, has the same sign as r²SCAN+rVV10."}, {"quantity": "energy of the whole removal from this site by that reagent", "definition": "[the starting surface] + 3 SiI₄ → [the surface without its Al atom and 3 F] + AlI₃ + 3 SiFI₃", "eV": {"r²SCAN+rVV10": 2.56, "HSE06-D3(BJ)": 2.65, "rev-vdW-DF2": 2.27, "RPBE": 1.13, "ωB97M-V": 2.4}, "agreement": "The 4 methods with dispersion agree on the sign, and span 0.38 eV, or 15% of r²SCAN+rVV10's value. RPBE, without dispersion, has the same sign as r²SCAN+rVV10."}], "notes": ["In the search for the surface with 2 I on its Al atom and 2 F fewer, the learned potential met a form 0.19 eV below its own lowest, in which a ligand was no longer bonded to the reacting atom, and which DFT didn't calculate. That form was passed over, so the state may be metastable.", "In the search for the surface with 3 I on its Al atom and 3 F fewer, DFT met a form 0.72 eV lower in which a ligand was no longer bonded to the reacting atom. That form was passed over, so the state may be metastable.", "With 3 I, the Al atom has moved 2.3 Å from its site, and is already partly removed."], "states": {"about": "All of these are r²SCAN+rVV10's, unless a key names another method. An atom's number is its place in the cell, and a bonded neighbour is any atom within about 1.3 times the sum of the covalent radii. A slab's gap and edges are those of the whole thin slab at its k-points, surface states and underside included, so they aren't the material's own. Where a molecule has no bound empty level, its LUMO is a state of its box. The dipole is the whole cell's, and is positive where its positive end is on top. Numbers differ from state to state. Positions are those of the reacting atom, its ligands and their bonded neighbours, or of the atoms around a vacancy, with the vacuum along +z.", "each": [{"state": "the starting surface", "formula": "Al₃₆H₆O₅₃F₈", "bonded_neighbours_Å": {"Al84": "F101 1.64, F100 1.75, O86 1.78, O87 1.80"}, "bonds_that_tie_it_to_the_surface_Å": {"Al84": [1.75, 1.78, 1.8]}, "bader_charges_e": {"Al84": 2.6}, "gap_eV": {"r²SCAN+rVV10": 4.63, "HSE06-D3(BJ)": 5.66}, "band_edges_from_the_vacuum_eV": {"r²SCAN+rVV10": {"highest_filled": -8.27, "lowest_empty": -3.63}, "HSE06-D3(BJ)": {"highest_filled": -9.13, "lowest_empty": -3.47}}, "dipole_e_Å": -1.2, "positions_Å": "Al84 7.92 0.13 15.73; O86 7.71 1.89 15.75; O87 6.61 -0.63 14.77; F100 9.49 0.29 14.96; F101 8.12 -0.68 17.14"}, {"state": "the surface with 2 I on its Al atom and 2 F fewer", "formula": "Al₃₆H₆O₅₃I₂F₆", "other_starts_relaxed_by_dft_lie_higher_by_eV": [0.0], "bonded_neighbours_Å": {"Al84": "O86 1.79, O87 1.83, I103 2.48, I102 2.54"}, "bonds_that_tie_it_to_the_surface_Å": {"Al84": [1.79, 1.83]}, "ligands'_bonds_to_metal_atoms_Å": ["I: I102–Al84 2.54", "I: I103–Al84 2.48"], "rise_from_its_starting_place_Å": 0.55, "bader_charges_e": {"Al84": 2.43, "I102": -0.72, "I103": -0.74, "sum over the ligands": -1.47}, "gap_eV": {"r²SCAN+rVV10": 3.09, "HSE06-D3(BJ)": 3.69}, "dipole_e_Å": -1.38}, {"state": "the surface with 3 I on its Al atom and 3 F fewer", "formula": "Al₃₆H₆O₅₃I₃F₅", "other_starts_relaxed_by_dft_lie_higher_by_eV": [0.28, 0.43, 0.69], "bonded_neighbours_Å": {"Al84": "O87 1.83, I102 2.48, I103 2.51, I101 2.66"}, "bonds_that_tie_it_to_the_surface_Å": {"Al84": [1.83]}, "ligands'_bonds_to_metal_atoms_Å": ["I: I101–Al73 2.73, I101–Al84 2.66", "I: I102–Al84 2.48", "I: I103–Al84 2.51"], "rise_from_its_starting_place_Å": 1.04, "bader_charges_e": {"Al84": 2.33, "I101": -0.73, "I102": -0.73, "I103": -0.73, "sum over the ligands": -2.19}, "gap_eV": {"r²SCAN+rVV10": 3.03, "HSE06-D3(BJ)": 3.63}, "band_edges_from_the_vacuum_eV": {"r²SCAN+rVV10": {"highest_filled": -6.94, "lowest_empty": -3.91}, "HSE06-D3(BJ)": {"highest_filled": -7.37, "lowest_empty": -3.73}}, "dipole_e_Å": -1.36, "positions_Å": "Al73 2.87 -2.33 14.77; Al84 6.10 -0.90 16.77; O87 6.41 -0.86 14.97; I101 3.83 -2.17 17.32; I102 7.81 -2.06 18.15; I103 5.66 1.43 17.59"}, {"state": "HI", "formula": "HI", "bonded_neighbours_Å": {"H1": "I2 1.61"}, "bader_charges_e": {"H1": -0.06, "I2": 0.06}}, {"state": "HF", "formula": "HF", "bonded_neighbours_Å": {"H1": "F2 0.92"}, "bader_charges_e": {"H1": 0.72, "F2": -0.72}}, {"state": "the surface without its Al atom and 3 F", "formula": "Al₃₅H₆O₅₃F₅", "other_starts_relaxed_by_dft_lie_higher_by_eV": [0.28, 0.71], "bonded_neighbours_Å": {"O84": "Al82 1.69, Al75 1.70", "Al82": "O74 1.68, O84 1.69, O53 1.78, O85 1.92", "Al72": "O74 1.68, O78 1.76, O70 1.80, O59 1.88", "O85": "Al60 1.76, Al51 1.79, Al82 1.92", "Al63": "O77 1.72, O52 1.79, O66 1.80, O48 1.81", "Al60": "O67 1.76, O85 1.76, O47 1.77, O48 1.79", "Al62": "O80 1.75, O67 1.79, O53 1.79, O69 1.83", "Al51": "O85 1.79, O38 1.80, O64 1.82, O59 1.85"}, "gap_eV": {"r²SCAN+rVV10": 4.07, "HSE06-D3(BJ)": 5.1}, "dipole_e_Å": -1.22, "positions_Å": "Al51 5.98 -0.50 11.75; Al60 8.16 1.92 12.06; Al62 6.11 3.45 13.72; Al63 11.06 1.40 13.57; Al72 7.09 -2.19 13.90; Al82 6.81 0.66 14.44; O84 8.17 1.27 15.23; O85 7.17 0.56 12.56"}, {"state": "AlI₃", "formula": "AlI₃", "bonded_neighbours_Å": {"Al1": "I3 2.45, I2 2.45, I4 2.45"}, "bader_charges_e": {"Al1": 2.18, "I2": -0.73, "I3": -0.73, "I4": -0.73}, "homo_lumo_gap_eV": {"r²SCAN+rVV10": 4.54, "HSE06-D3(BJ)": 5.02}, "positions_Å": "Al1 8.17 7.97 7.52; I2 6.05 7.18 6.57; I3 8.52 7.92 9.95; I4 9.94 8.81 6.05"}, {"state": "AlF₃", "formula": "AlF₃", "bonded_neighbours_Å": {"Al1": "F4 1.63, F3 1.63, F2 1.63"}, "bader_charges_e": {"Al1": 2.6, "F4": -0.87}}, {"state": "(AlI₃)₂", "formula": "Al₂I₆", "bonded_neighbours_Å": {"Al1": "I3 2.47, I4 2.47, I2 2.67, I6 2.67", "Al5": "I8 2.47, I7 2.47, I6 2.67, I2 2.67"}, "bader_charges_e": {"Al1": 2.21, "Al5": 2.21, "I8": -0.73}}, {"state": "SiI₄", "formula": "SiI₄", "bonded_neighbours_Å": {"Si1": "I5 2.44, I3 2.44, I2 2.44, I4 2.44"}, "bader_charges_e": {"Si1": 2.04, "I5": -0.51}}, {"state": "SiFI₃", "formula": "SiI₃F", "bonded_neighbours_Å": {"Si1": "F2 1.58, I5 2.42, I3 2.42, I4 2.42"}, "bader_charges_e": {"Si1": 2.5, "F2": -0.87, "I5": -0.54}}]}, "run_times": ["r²SCAN+rVV10 relaxation in our DFT code, with the learned potential PET-MAD choosing the steps, 15 runs (99 to 103 atoms): 34 to 229 s each on 16 vCPUs (AMD EPYC, AMD EPYC 9755, Intel Xeon, Intel Xeon 6975P-C).", "r²SCAN+rVV10 single point in our DFT code, with a search for lower electronic states, 15 runs (99 to 103 atoms): 38 to 153 s each on 16 vCPUs (AMD EPYC, AMD EPYC 9755, Intel Xeon).", "search for low forms with the learned potential PET-MAD and D3(BJ), 9 runs (99 to 103 atoms): 1,021 to 3,803 s each on 16 vCPUs (AMD EPYC, Intel Xeon).", "search for low forms with the learned potential PET-MAD and D3(BJ) (103 atoms): 2,153 s on 32 vCPUs (Intel Xeon).", "rev-vdW-DF2 single point in our DFT code, with a search for lower electronic states, 5 runs (99 to 103 atoms): 43 to 124 s each on 16 vCPUs (AMD EPYC, AMD EPYC 9755, Intel Xeon).", "RPBE single point in our DFT code, with a search for lower electronic states, 5 runs (99 to 103 atoms): 21 to 43 s each on 16 vCPUs (AMD EPYC, AMD EPYC 9755).", "HSE06-D3(BJ) single point in our DFT code, with a search for lower electronic states, 2 runs (99 to 103 atoms): 13 to 14 s each on one H200.", "ωB97M-V single point in our DFT code, with a search for lower electronic states, 2 runs (99 to 103 atoms): 22 to 26 s each on one H200.", "HSE06-D3(BJ) single point in our DFT code, with a search for lower electronic states, 2 runs (99 to 103 atoms): 137 to 328 s each on 16 vCPUs (AMD EPYC, Intel Xeon).", "ωB97M-V single point in our DFT code, with a search for lower electronic states, 2 runs (99 to 103 atoms): 531 to 1,215 s each on 16 vCPUs (Intel Xeon).", "HSE06-D3(BJ) single point in our DFT code, with a search for lower electronic states (103 atoms): 14 s on one H100.", "ωB97M-V single point in our DFT code, with a search for lower electronic states (103 atoms): 24 s on one H100.", "search for a molecule's low forms with the learned potential OrbMol-v2, 7 runs (2 to 7 atoms): 9 to 21 s each on 8 vCPUs (AMD EPYC).", "r²SCAN+rVV10 relaxation of a molecule in our DFT code, with the learned potential OrbMol-v2 choosing the steps, 7 runs (2 to 8 atoms): 12 to 28 s each on 16 vCPUs (AMD EPYC).", "r²SCAN+rVV10 single point of a molecule in our DFT code, with a search for lower electronic states, 6 runs (2 to 5 atoms): 29 to 56 s each on 8 vCPUs (AMD EPYC).", "rev-vdW-DF2 single point of a molecule in our DFT code, with a search for lower electronic states, 6 runs (2 to 5 atoms): 18 to 25 s each on 8 vCPUs (AMD EPYC).", "RPBE single point of a molecule in our DFT code, with a search for lower electronic states, 6 runs (2 to 5 atoms): 9 to 13 s each on 8 vCPUs (AMD EPYC).", "HSE06-D3(BJ) single point of a molecule in our DFT code, with a search for lower electronic states, 3 runs (2 to 4 atoms): 19 to 23 s each on 8 vCPUs (AMD EPYC).", "ωB97M-V single point of a molecule in our DFT code, with a search for lower electronic states, 3 runs (2 to 4 atoms): 63 to 90 s each on 8 vCPUs (AMD EPYC).", "HSE06-D3(BJ) single point of a molecule in our DFT code, with a search for lower electronic states (4 atoms): 15 s on one H100.", "ωB97M-V single point of a molecule in our DFT code, with a search for lower electronic states, 4 runs (4 to 8 atoms): 18 to 21 s each on one H200.", "r²SCAN+rVV10 single point of a molecule in our DFT code, with a search for lower electronic states (8 atoms): 33 s on 16 vCPUs (AMD EPYC).", "rev-vdW-DF2 single point of a molecule in our DFT code, with a search for lower electronic states (8 atoms): 19 s on 16 vCPUs (AMD EPYC).", "RPBE single point of a molecule in our DFT code, with a search for lower electronic states (8 atoms): 15 s on 16 vCPUs (AMD EPYC).", "HSE06-D3(BJ) single point of a molecule in our DFT code, with a search for lower electronic states, 3 runs (5 to 8 atoms): 11 to 17 s each on one H200."]}